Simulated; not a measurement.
{"formula": "FeNbF6", "space_group": "P-1", "property": "orbital make-up of the electronic states", "method": {"name": "r²SCAN+U (U = 2.5 eV on Fe), with Löwdin's projections of the states", "program": "our DFT code", "known_error": "In our tests on eleven compounds of Cr to Ni, VASP's U, which acts on other orbitals than our DFT code's, gave the d states 1 to 9 points more of the valence edge, in one made the lowest empty state another band's, and moved the d states' centre up by up to 0.4 eV and the anion's p down by up to 0.6 in the five where those were compared, while another choice of orbitals often changes a share by 10 to 60% of itself."}, "notes": ["Our DFT code projects the states on free atoms' orbitals, made orthogonal by Löwdin's method, and our own script averages over energy, so counts and shares are approximate.", "A shell's centre is the mean energy of the middle 80% of its filled states, over all its element's atoms, and its marks are the means around their 10% and 90% points. Its count includes its share of the bonds, so a formally empty shell has one too.", "What a shell has below the lowest energy that is counted, as in the 2s bands of N, O and F, is left out, so its count can be short.", "Energies are from the valence-band top, and states are counted down to −12 eV. A shell may have gaps between its marks, so its centre is a mean and needn't be a level. Weight in a distant band can pull a mark far out, and the centre too.", "The U lowers the filled states of the shell that it acts on and raises the empty ones, so these figures depend on its size.", "The shares of the highest filled and the lowest empty state are means over any states that are degenerate with them. Those within 0.3 eV can differ, since a flatter band nearby can outweigh that state.", "The rest of the states lies in shells that aren't named, such as most elements' outer s, or in no orbital, as between the atoms. Most metals' empty p shells aren't projected on, so their neighbours' counts and shares take in part of that weight.", "The remaining notes are on the crystal's structure and ground state.", "A non-collinear magnetic order, of which none was calculated, may be lower.", "r²SCAN+U can choose the wrong magnetic order, or give one to a crystal that really has none.", "With a U, an order of the d orbitals can distort a crystal far more than it really does."], "caution": "The crystal's structure or ground state is in some doubt; see the notes after the results.", "values": {"filled_shells": {"Fe 3d": {"electrons_per_atom": 6.1, "centre_eV": -4.61, "lower_mark_eV": -8.0, "upper_mark_eV": -1.7}, "Nb 4d": {"electrons_per_atom": 2.5, "centre_eV": -5.66, "lower_mark_eV": -8.9, "upper_mark_eV": -0.1}, "F 2p": {"electrons_per_atom": 5.6, "centre_eV": -6.82, "lower_mark_eV": -8.5, "upper_mark_eV": -5.6}}, "shares_within_0.3_eV_of_the_valence_band_top_percent": {"Nb 4d": 75, "F 2p": 18, "Fe 3d": 2, "the rest": 5}, "shares_within_0.3_eV_of_the_conduction_band_bottom_percent": {"Nb 4d": 75, "F 2p": 17, "Fe 3d": 3, "the rest": 5}, "shares_of_the_highest_filled_state_percent": {"Nb 4d": 76, "F 2p": 21, "the rest": 4}, "shares_of_the_lowest_empty_state_percent": {"Nb 4d": 72, "F 2p": 14, "Fe 3d": 8, "the rest": 7}, "other_spins_edge_below_the_valence_band_top_eV": 3.37, "other_spins_edge_above_the_conduction_band_bottom_eV": 0.56, "top_and_bottom_have_opposite_spins": false}, "structure": {"cell": {"a": 5.168, "b": 5.205, "c": 5.568, "alpha": 63.75, "beta": 65, "gamma": 62}, "sites": [["Fe", "1a", 0, 0, 0], ["Nb", "1h", 0.5, 0.5, 0.5], ["F", "2i", 0.1435, 0.3745, 0.7379], ["F", "2i", 0.2533, 0.8702, 0.2515], ["F", "2i", 0.3665, 0.7384, 0.7497]], "relaxed_in": "r²SCAN+U (U = 2.5 eV on Fe)", "starting_structure": "a calculated one from the Materials Project"}, "ground_state": {"method": "r²SCAN+U", "program": "our DFT code", "energy_above_hull_meV_per_atom": 2, "magnetic_order": "ferrimagnetic"}, "notes_on_the_results": {"notes": ["The remaining notes are on the crystal's structure and ground state.", "The crystal's relaxation began in space group R-3 with 8 atoms in the primitive cell, and didn't keep that symmetry.", "The electrons with a U may settle in several states, and this is the lowest that a search found in this cell.", "The crystal has moments on Nb, which has no U, and in our tests on such compounds the gap in r²SCAN+U was typically a third of HSE06's."]}, "run_times": {"this_property": ["Our DFT code, r²SCAN+U single point with density of states (8 atoms, 294 k-points, 2,028-point k-mesh for the density of states, spin-polarised): 57 s on 16 vCPUs (AMD EPYC)."]}}